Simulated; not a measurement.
{"series": "Grain boundaries in Ta (bcc): twist on (110)", "what_changes": "the twist angle", "about": "These values are gathered from the members' own records, and the series may have further members that aren't given here. A pair of members is compared in the methods that have both. The methods disagree on it if two put it in opposite orders, each by more than any stated margin, and it's otherwise too close to tell if one is within that margin. Signs are counted likewise. A percentage is null where the mean size is within the margin. Agreement between methods doesn't show that they're right.", "quantities": [{"quantity": "the boundary's energy, in J/m²", "methods_and_checks": ["DFT at 0 K in the DFT code, on the lowest form that a search with potentials found, but for any that was set aside. r²SCAN relaxed it, and PBEsol and RPBE are single points, scaled to their own bulk volumes. The parted faces keep the boundary's repeat, with no larger reconstruction, and may keep part of the boundary. This sort missed its lab check, of clean boundaries in metals. The median of three of our higher-energy boundaries stood for a polycrystal. The energies were measured hot, and ours are at 0 K. Works of separation are unchecked."], "members": [{"member": "38.9°, Σ9 (110) twist boundary", "r²SCAN": 0.565, "PBEsol": 0.602, "RPBE": 0.531}, {"member": "50.5°, Σ11 (110) twist boundary", "note": "With all its atoms free, the cleaved cell's thin grains or its second boundary changed, and r²SCAN's work of separation was 4.43 J/m². So the half of it around that boundary was held, which can leave the work a few per cent high.", "r²SCAN": 0.707, "PBEsol": 0.692, "RPBE": 0.655}, {"member": "70.5°, Σ3 (110) twist boundary", "r²SCAN": 0.273, "PBEsol": 0.294, "RPBE": 0.258}], "agreement": {"margin": 0.02, "all methods": {"on_each_member's_sign": {"agree": 3, "disagree": 0}, "on_each_pair's_order": {"agree": 3, "disagree": 0}}, "PBEsol against r²SCAN": {"on_each_member's_sign": {"agree": 3, "disagree": 0}, "on_each_pair's_order": {"agree": 3, "disagree": 0}, "mean_difference": 0.0143, "mean_absolute_difference_as_percent_of_the_mean_size": 4.7, "mean_absolute_difference_in_changes_between_members_as_percent_of_their_mean_size": 12.0}, "RPBE against r²SCAN": {"on_each_member's_sign": {"agree": 3, "disagree": 0}, "on_each_pair's_order": {"agree": 3, "disagree": 0}, "mean_difference": -0.0337, "mean_absolute_difference_as_percent_of_the_mean_size": 6.5, "mean_absolute_difference_in_changes_between_members_as_percent_of_their_mean_size": 8.5}}}, {"quantity": "the work of separation, in J/m²", "methods_and_checks": ["DFT at 0 K in the DFT code, on the lowest form that a search with potentials found, but for any that was set aside. r²SCAN relaxed it, and PBEsol and RPBE are single points, scaled to their own bulk volumes. The parted faces keep the boundary's repeat, with no larger reconstruction, and may keep part of the boundary. This sort missed its lab check, of clean boundaries in metals. The median of three of our higher-energy boundaries stood for a polycrystal. The energies were measured hot, and ours are at 0 K. Works of separation are unchecked."], "members": [{"member": "38.9°, Σ9 (110) twist boundary", "r²SCAN": 4.86, "PBEsol": 4.91, "RPBE": 4.21}, {"member": "50.5°, Σ11 (110) twist boundary", "note": "With all its atoms free, the cleaved cell's thin grains or its second boundary changed, and r²SCAN's work of separation was 4.43 J/m². So the half of it around that boundary was held, which can leave the work a few per cent high.", "r²SCAN": 4.43, "PBEsol": 4.51, "RPBE": 3.81}, {"member": "70.5°, Σ3 (110) twist boundary", "r²SCAN": 4.85, "PBEsol": 4.9, "RPBE": 4.2}], "agreement": {"margin": 0.04, "all methods": {"on_each_member's_sign": {"agree": 3, "disagree": 0}, "on_each_pair's_order": {"agree": 2, "disagree": 0, "too_close_to_tell": 1}}, "PBEsol against r²SCAN": {"on_each_member's_sign": {"agree": 3, "disagree": 0}, "on_each_pair's_order": {"agree": 2, "disagree": 0, "too_close_to_tell": 1}, "mean_difference": 0.06, "mean_absolute_difference_as_percent_of_the_mean_size": 1.3, "mean_absolute_difference_in_changes_between_members_as_percent_of_their_mean_size": 7.0}, "RPBE against r²SCAN": {"on_each_member's_sign": {"agree": 3, "disagree": 0}, "on_each_pair's_order": {"agree": 2, "disagree": 0, "too_close_to_tell": 1}, "mean_difference": -0.64, "mean_absolute_difference_as_percent_of_the_mean_size": 13.6, "mean_absolute_difference_in_changes_between_members_as_percent_of_their_mean_size": 7.0}}}, {"quantity": "the excess volume, in Å³/Å²", "methods_and_checks": ["DFT at 0 K in the DFT code, on the lowest form that a search with potentials found, but for any that was set aside. r²SCAN relaxed it, and PBEsol and RPBE are single points, scaled to their own bulk volumes. The parted faces keep the boundary's repeat, with no larger reconstruction, and may keep part of the boundary. This sort missed its lab check, of clean boundaries in metals. The median of three of our higher-energy boundaries stood for a polycrystal. The energies were measured hot, and ours are at 0 K. Works of separation are unchecked."], "members": [{"member": "38.9°, Σ9 (110) twist boundary", "r²SCAN": 0.06}, {"member": "50.5°, Σ11 (110) twist boundary", "note": "With all its atoms free, the cleaved cell's thin grains or its second boundary changed, and r²SCAN's work of separation was 4.43 J/m². So the half of it around that boundary was held, which can leave the work a few per cent high.", "r²SCAN": 0.09}, {"member": "70.5°, Σ3 (110) twist boundary", "r²SCAN": 0.03}]}]}